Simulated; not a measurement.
{"formula": "Cd4ZnTe5", "space_group": "R3m", "property": "Bader charges", "method": {"name": "r²SCAN+rVV10, with Bader's analysis of the density", "program": "our DFT code", "known_error": "In our tests on over 100 crystals, our DFT code's and VASP's mean charges of an element differed by 0.01 e in the median, and by about 0.3 e at most, in perchlorates, where our DFT code's match a calculation with all the electrons."}, "notes": ["A Bader charge is not an oxidation state: in a salt it's usually smaller, and in an alloy it also counts how the atoms share the space.", "Our own script averages the atoms' charges, and gives any maximum of the density on a bond between two like atoms of a non-metal or metalloid to those atoms.", "The values leave out spin–orbit coupling.", "The remaining notes are on the crystal's structure and ground state.", "Without spin–orbit coupling, a narrow gap in r²SCAN+rVV10 of a compound of Sb, Te, Hg or Tl can be too wide as well as too narrow.", "With spin–orbit coupling a gap in r²SCAN+rVV10 is usually too narrow, so it needn't be nearer the real one than the gap without."], "values": {"mean_charges_e": {"Cd": 0.6, "Zn": 0.63, "Te": -0.61}, "mean_basin_volumes_Å3": {"Cd": 24.3, "Zn": 18.2, "Te": 43.6}}, "structure": {"cell": {"a": 4.543, "c": 55.945}, "sites": [["Cd", "3a", 0, 0, 0], ["Cd", "3a", 0, 0, 0.1969], ["Cd", "3a", 0, 0, 0.4015], ["Cd", "3a", 0, 0, 0.5985], ["Zn", "3a", 0, 0, 0.7997], ["Te", "3a", 0, 0, 0.1465], ["Te", "3a", 0, 0, 0.3512], ["Te", "3a", 0, 0, 0.5482], ["Te", "3a", 0, 0, 0.7526], ["Te", "3a", 0, 0, 0.9497]], "relaxed_in": "r²SCAN+rVV10", "starting_structure": "a calculated one from the Alexandria database"}, "ground_state": {"method": "r²SCAN+rVV10", "program": "our DFT code", "energy_above_hull_meV_per_atom": 14, "magnetic_order": "none"}, "run_times": {"this_property": ["Our DFT code, r²SCAN+rVV10 single point with Bader charges (10 atoms, 128 k-points): 34 s on 4 vCPUs (AMD EPYC)."]}}